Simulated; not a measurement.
{"step": "CH3* → CH2* + H*", "face": "Rh(100)", "about": "Part of a network of reactions for the thermal atomic layer deposition of Rh on itself. The slab was cut from the crystal at rev-vdW-DF2's lattice (a = 3.811 Å), and is 7.6 Å thick, with its lowest 60% of atoms held. In rev-vdW-DF2 its surface energy is 14% above that of the lowest face that was tried, (111). In rev-vdW-DF2's tests of this slab with Cl, CO and an adatom, a finer k-mesh than the energies' moved an energy of adsorption by up to 0.01 eV (0.6%), a wider cell (where the site was the same) by 0.007 eV (0.4%), and more held layers by 0.02 eV (1.1%), where the percentages are of those energies' mean size.", "method": "Plane-wave PAW DFT in our DFT code. rev-vdW-DF2 made the structures and vibrations, from starts that learned potentials proposed, and r²SCAN+rVV10, optB88-vdW and RPBE are single points on those structures. optB88-vdW is close kin to rev-vdW-DF2, so their agreement shows little, and RPBE has no dispersion, so it binds large fragments too weakly. A star marks what is adsorbed. Each fragment is alone in its cell on a clean face, where a film that grows is crowded and rough. Energies are electronic, with no zero-point energy unless they say so. The slab is Rh80, with its lowest 48 atoms held, in a cell of 1.16 nm² by 22.5 Å, with a dipole correction. Its k-mesh is 2×2 shifted for structures and 3×3 for energies, which are extrapolated from a Gaussian smearing of 0.2 eV. Each energy had a search for lower electronic states. rev-vdW-DF2's also tested for a magnet, and the other methods have spin only where it found one. Wavenumbers are with the slab held still, so by the reduced mass the stretch of a bond to one of its atoms is too low, by up to about half where that atom is much the lighter. Reactants and products are each at their lowest found, and apart, from runs that aren't among those timed here. Atoms count as bonded within 1.22 times the sum of their covalent radii plus 0.1 Å, and hollows of different stacking aren't told apart.", "search": "The learned potential PET-MAD began 18 scans and 40 guesses with the bonds half made, and refined the lowest, which it also tried at 24 other places. Another learned potential climbed from 32 copies of the lowest tops. DFT tried 1 of the lowest paths, and a lower one may exist. Moves between sites and conformers are taken to be faster than the step. One calculator jumped between all these structures, which is the likely cause of any warning on its trajectory's energy.", "known_errors": ["Against 15 barriers of small molecules on Ru, Rh, Ir and NiAl, derived from measurements (three are those of functionals that match molecular beams, one of them RPBE), the mean absolute error was 0.41 eV (46% of the mean size) in rev-vdW-DF2, 0.50 (55%) in r²SCAN+rVV10, 0.35 (39%) in optB88-vdW and 0.16 (18%) in RPBE. On average rev-vdW-DF2 put the 7 from the gas 0.56 eV (77%) too low, the 5 splittings on the surface 0.29 eV (31%) too low and the 3 recombinations 0.28 eV (22%) too high. In rev-vdW-DF2, 29 differences between them of over 0.2 eV (0.87 on average) were 58% off, and 86% had the right sign. So rev-vdW-DF2 missed our pass mark (0.2 eV and 25%, with differences under 50% off and 85% right in sign). RPBE met it. Trends between faces are barely tested. No measured case had a halogen, a precursor or a large ligand, or was on Mo or a silicide.", "A random 162 steps were searched again on PET-MAD alone, about three times as hard and from another seed. In rev-vdW-DF2 its top was over 0.1 eV lower (about 14% of a typical barrier) in 24, and that much higher in 11. Only 10 of the lower ones were converged saddles that lead to the products, and those were at most 0.5 eV lower.", "As a test of the program alone, VASP made r²SCAN+rVV10 single points on the same structures for 1099 steps of smaller fragments without spin. Its barriers differed from our DFT code's by a mean 0.004 eV (0.6% of their mean size), and by at most 0.03."], "outcome": "The top is a saddle that was converged on DFT's forces, with a negative curvature along its mode. DFT relaxations from its two sides gave the structures before and after it. Those could stop at 0.05 eV/Å, so either may be a shelf and no true minimum.", "top_above_the_reactants_eV": {"rev-vdW-DF2": 0.34, "r²SCAN+rVV10": 0.34, "optB88-vdW": 0.37, "RPBE": 0.38, "range": "0.04 eV, 11% of their mean size (0.03 eV without RPBE)"}, "reaction_energy_eV": {"rev-vdW-DF2": -0.22, "r²SCAN+rVV10": -0.33, "optB88-vdW": -0.08, "RPBE": -0.04, "range": "0.29 eV, 173% of their mean size (0.25 eV without RPBE)", "signs": "agree"}, "rates": {"about": "By transition-state theory, at kT/h over the highest in free energy of the top and the two sides, with no tunnelling, diffusion or count of equivalent paths. Where two fragments meet, a constant is per site, and is to be multiplied by both coverages. The adsorbate's atoms vibrate harmonically on a rigid slab, with imaginary modes and those under 50 cm⁻¹ raised to that, which understates the entropy of what is loosely bound.", "°C": [200, 300, 400], "forward": {"rev-vdW-DF2_zero_point_change_to_the_top_eV": -0.1, "rev-vdW-DF2_prefactor_over_the_top_at_300_°C_per_s": "6.1e+12", "log10_rate_constant_per_s": {"rev-vdW-DF2": [10.2, 10.7, 11.0], "r²SCAN+rVV10": [10.2, 10.7, 11.1], "optB88-vdW": [9.9, 10.4, 10.8], "RPBE": [9.7, 10.3, 10.7], "range": [0.5, 0.4, 0.4], "range_without_RPBE": [0.3, 0.3, 0.3]}}, "backward": {"rev-vdW-DF2_zero_point_change_to_the_top_eV": 0.09, "rev-vdW-DF2_prefactor_over_the_top_at_300_°C_per_s": "1.4e+13", "log10_rate_constant_per_s": {"rev-vdW-DF2": [6.2, 7.5, 8.3], "r²SCAN+rVV10": [5.1, 6.5, 7.5], "optB88-vdW": [7.4, 8.4, 9.2], "RPBE": [7.6, 8.6, 9.3], "range": [2.5, 2.1, 1.8], "range_without_RPBE": [2.3, 1.9, 1.7]}}}, "in_rev-vdW-DF2": {"apart": {"CH3*": "C to 2 Rh; H to 1 Rh", "CH2*": "C to 4 Rh; H to 2 Rh", "H*": "H to 2 Rh"}, "along_the_path": {"before": {"eV_against_the_top_on_the_structures_mesh": -0.34, "parting_C1–H4_Å": 1.16, "bonded": "C to 2 Rh; H to 1 Rh"}, "top": {"eV_against_the_top_on_the_structures_mesh": 0.0, "parting_C1–H4_Å": 1.66, "bonded": "C to 2 Rh; H to 1 Rh"}, "after": {"eV_against_the_top_on_the_structures_mesh": -0.47, "parting_C1–H4_Å": 2.79, "bonded": "C to 2 Rh; H to 2 Rh"}}, "at_the_top": {"bonds_to_the_slab_Å": {"C1–Rh(s)": [2.04, 2.09], "H4–Rh(s)": [1.6]}, "own_bonds_Å": {"C1–H2": 1.1, "C1–H3": 1.1}, "bader_charge_e": -0.17, "bader_charges_e": {"C1": -0.25, "H2": 0.04, "H3": 0.04, "H4": 0.0}, "work_function_eV": {"clean": 5.37, "with_it": 5.16}, "d_band_centre_of_the_bonded_atoms_when_clean_eV": -1.69, "largest_move_of_a_slab_atom_Å": 0.17, "wavenumbers_cm-1": "753i 106 227 353 530 608 835 949 1318 1906 2925 3001", "structure_Å": "C1 0.00 0.00 1.68; H2 -0.10 0.91 2.29; H3 -0.10 -0.91 2.29; H4 1.66 0.01 1.75; Rh(s) -1.26 0.00 0.07; Rh(s) 1.44 0.00 0.16"}}, "run_times": ["a search for a fragment's poses with the learned potential PET-MAD (84 atoms): 176 s on 16 vCPUs (Intel Xeon).", "a search for a step's saddles with the learned potential PET-MAD (84 atoms): 989 s on 16 vCPUs (Intel Xeon).", "rev-vdW-DF2 search for a saddle and its ends in our DFT code, with the learned potential PET-MAD choosing the steps (84 atoms): 527 s on 16 vCPUs (AMD EPYC).", "rev-vdW-DF2 relaxation of a slab in our DFT code (80 atoms): 67 s on 16 vCPUs (Intel Xeon).", "rev-vdW-DF2 single point on a slab in our DFT code, with a search for lower electronic states, 3 runs (80 to 84 atoms): 26 to 531 s each on 16 vCPUs (AMD EPYC).", "r²SCAN+rVV10 single point on a slab in our DFT code, with a search for lower electronic states, 2 runs (80 to 84 atoms): 309 to 573 s each on 16 vCPUs (Intel Xeon).", "optB88-vdW single point on a slab in our DFT code, with a search for lower electronic states, 2 runs (80 to 84 atoms): 81 to 98 s each on 16 vCPUs (AMD EPYC, Intel Xeon).", "RPBE single point on a slab in our DFT code, with a search for lower electronic states, 2 runs (80 to 84 atoms): 41 to 49 s each on 16 vCPUs (AMD EPYC, Intel Xeon).", "searches for saddles and their ends with a learned potential, and not DFT (84 atoms): 12 s on one shared H100.", "rev-vdW-DF2 force constants of an adsorbate by finite differences in our DFT code (84 atoms): 508 s on 16 vCPUs (AMD EPYC)."]}